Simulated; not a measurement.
{"formula": "Li3CrO4", "space_group": "P2_12_12_1", "property": "band gap", "method": {"name": "HSE06, without phonons or spin–orbit coupling", "program": "dft", "known_error": "In our tests on 44 magnetic insulators of 3d metals, HSE06 missed the measured gap, mostly an edge of absorption, by 0.7 eV on average, and was usually too wide."}, "notes": ["The least direct gap is taken within one spin.", "HSE06's band edges were sought on its k-mesh, at points where the ground state's bands lie at or near their edges, and where its own levels pointed to a narrower gap. So a place that symmetry doesn't fix is usually taken from those bands, and is only rough.", "HSE06 can hold up moments and open a false gap in a compound that is really a metal, as many with one d electron or a mixed valence are.", "Coordinates of k are in the reciprocal axes of the conventional cell.", "The remaining notes are on the crystal's structure and ground state.", "r²SCAN+U can choose the wrong magnetic order, or give one to a crystal that really has none.", "With a U, an order of the d orbitals can distort a crystal far more than it really does."], "caution": "The crystal's structure or ground state is in some doubt; see the notes after the results.", "values": {"band_gap_eV": 2.41, "gap_type": "indirect, but nearly direct", "valence_top_at": "Γ", "conduction_bottom_at": "near k = (0.41, 0, 0)", "least_direct_gap_eV": 2.44, "least_direct_gap_at": "Γ", "sizes_of_the_largest_moments_within_atomic_spheres_μB": {"Cr": 0.79}}, "structure": {"cell": {"a": 5.026, "b": 6.281, "c": 10.775}, "sites": [["Li", "4a", 0.1872, 0.2465, 0.4156], ["Li", "4a", 0.1926, 0.754, 0.4168], ["Li", "4a", 0.1973, 0.0034, 0.172], ["Cr", "4a", 0.1847, 0.4974, 0.6637], ["O", "4a", 0.1548, 0.9981, 0.8375], ["O", "4a", 0.1993, 0.2818, 0.0896], ["O", "4a", 0.2043, 0.4972, 0.3122], ["O", "4a", 0.2146, 0.7256, 0.0879]], "relaxed_in": "r²SCAN+U (U = 1 eV on Cr)", "starting_structure": "a calculated one from the Materials Cloud three-dimensional crystals database, as copied in the data set Massive Atomic Diversity"}, "ground_state": {"method": "r²SCAN+U", "program": "dft", "energy_above_hull_meV_per_atom": 6, "band_gap_eV": 0.58, "magnetic_order": "ferromagnetic"}, "notes_on_the_results": {"notes": ["Both edges belong to the majority spin.", "The remaining notes are on the crystal's structure and ground state.", "The crystal's relaxation began in space group Pnma with 32 atoms in the primitive cell, and didn't keep that symmetry.", "The crystal lies 6 meV per atom above another structure of this formula, one from the Materials Project in space group Pmn2_1."]}, "run_times": {"this_property": ["HSE06 single point with band energies (32 atoms, 24 k-points, bands at 6 k-points, spin-polarised): 4.5 min on 16 vCPUs (AMD EPYC)."]}}